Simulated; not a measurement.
{"material": "AlN with B on 16.7% of the cation sites and Y on 16.7% of the cation sites, stress-free", "series": ["AlN with n B on cation sites and n Y on cation sites, in a cell of 48 formula units, stress-free: the number n changes", "AlN with 8 X on cation sites and 8 Y on cation sites, in a cell of 48 formula units, stress-free: the element X changes", "AlN with 8 B on cation sites and 8 X on cation sites, in a cell of 48 formula units, stress-free: the element X changes"], "method": "Plane-wave PAW DFT in our DFT code, with static nuclei, in a neutral periodic cell of 48 formula units, Al32B8Y8N48. Structures were searched with the learned potential PET-MAD, which also proposed the steps, and relaxed on r²SCAN+rVV10's forces at the k-point (¼, ¼, ¼). Values in r²SCAN, PBEsol and LDA are each relaxed again in that functional, on its own lattice, and HSE06's are single points on the r²SCAN+rVV10 structures. Energies, gaps and charges are taken on four k-points that include Γ, after a search for lower electronic states, which also tries spin in the main method, and in the others if the gap is narrow. A gap is between the last filled and the first empty level there, a defect's included. The smooth cutoff is centred at 570 eV, or 510 eV in HSE06. The cell's size and c/a are free, and it keeps its hexagonal shape. The cations are in one fixed quasi-random arrangement. Coordinations are Hoppe's effective ones, with their weighted bond lengths. The dopants' and vacancies' sites aren't searched again in the reversed state, so it can differ in energy.", "known_errors": ["The checks against measurements give mean differences, for r²SCAN+rVV10 unless another method is named. Our marks were set beforehand. A value's is in brackets, and changes between compositions or stresses have to be within 50% of their size, with 80% going the right way.", "The polarisation, against the remanent one of AlScN, AlBN, AlYN, AlGdN, GaScN and ZnMgO films: 7% off on 15 values (mark 10%); the changes are 37% off; 6 of 6 go the right way. This met our marks.", "The steepest slope of a uniform reversal's energy against its polarisation, in stress-free cells, against alloy films' coercive fields: 4.0 times as large on 9 values (mark 50%). This missed our marks. In clamped AlScN it's 6 times. Films switch by nuclei and moving walls.", "That slope's relative changes, against those of coercive fields: the changes are 39% off; 12 of 14 go the right way. This met our marks.", "Barriers have no measured values. Other dopants weren't checked, nor the effects of vacancies.", "VASP's r²SCAN+rVV10 differs by 1% on 6 barriers (of 228 meV per formula unit on average).", "In undoped crystals, on 24 barriers (of 409 meV per formula unit on average), the differences from the RPA are 3% for r²SCAN+rVV10, 4% for r²SCAN, 8% for PBEsol, 4% for LDA and 2% for HSE06.", "The free path is searched twice, the second time harder, and the lower sound one is kept. ", "Our DFT code warns that the Berry phases' mesh is coarse, but 2×2×4 k-points changed 7 polarisations by 0.2% at most.", "Another quasi-random arrangement of the dopants changed 12 uniform barriers by 4% on average, and 19 meV per formula unit at most."], "starting_state": {"r²SCAN+rVV10": {"a_A": 3.218, "c_A": 4.868, "c_over_a": 1.513, "mean_u": 0.3858, "least_and_most_buckling_of_a_column_A": [0.03, 0.85], "volume_per_cation_site_A3": 21.83, "by_element": {"Al": {"coordination": 3.9, "bond_A": 1.897, "bader_charge_e": 2.49}, "B": {"coordination": 3.0, "bond_A": 1.517, "bader_charge_e": 2.25}, "Y": {"coordination": 4.3, "bond_A": 2.239, "bader_charge_e": 1.99}, "N": {"coordination": 2.6, "bond_A": 1.751, "bader_charge_e": -2.37}}}, "gap_eV": {"r²SCAN+rVV10": 2.74, "HSE06": 3.48}}, "uniform_reversal": {"by the layered hexagonal structure": {"motion": "Each buckled layer flattens, and buckles the other way.", "no_band_to_a_reversed_state": "In r²SCAN+rVV10 the reversed state had 1 of its 24 columns turn back. It ended with a mean buckling of 0.49 Å the reversed way, 2 columns flat, and its atoms 0.32 Å rms sideways from their sites."}}, "run_times": ["one route's r²SCAN+rVV10 relaxations and elastic bands in our DFT code, with starts and steps from PET-MAD (96 atoms): 548 s on 8 vCPUs (Intel Xeon).", "r²SCAN+rVV10 single points in our DFT code, with a search for lower electronic states and Bader charges (96 atoms): 606 s on 8 vCPUs (AMD EPYC 9755).", "the phases, bands and saddle relaxed again in r²SCAN, in our DFT code, with steps from PET-MAD (96 atoms): 203 s on 8 vCPUs (Intel Xeon).", "r²SCAN single points in our DFT code, with a search for lower electronic states (96 atoms): 160 s on 8 vCPUs (Intel Xeon).", "the phases, bands and saddle relaxed again in PBEsol, in our DFT code, with steps from PET-MAD (96 atoms): 89 s on 8 vCPUs (AMD EPYC).", "PBEsol single points in our DFT code, with a search for lower electronic states (96 atoms): 38 s on 8 vCPUs (Intel Xeon).", "the phases, bands and saddle relaxed again in LDA, in our DFT code, with steps from PET-MAD (96 atoms): 156 s on 8 vCPUs (Intel Xeon).", "LDA single points in our DFT code, with a search for lower electronic states (96 atoms): 74 s on 8 vCPUs (Intel Xeon).", "HSE06 single points in our DFT code, with a search for lower electronic states (96 atoms): 413 s on 16 vCPUs (Intel Xeon)."]}